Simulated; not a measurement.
{"material": "amorphous Si₇₅Al₂₅ oxide", "nominal_atomic_percent": {"Al": 8.7, "O": 65.22, "Si": 26.09}, "how_its_cells_were_made": "The learned potential PET-MAD-S 1.6 cooled 6 melts of about 100 atoms (starting temperature 4000 to 4500 K) at 89 to 99 K/ps, with its pressure corrected to DFT's, to 45% of their starting temperature, and then to 300 K in a few ps. VASP, in r²SCAN+rVV10 without spin, then relaxed each glass's atoms and volume at 0 K. Springs kept the hot anions from pairing. So fast a quench leaves more disorder than a real glass has, and the composition may really crystallise or unmix.", "cells": 6, "density": {"method": "The volume that VASP's r²SCAN+rVV10 gave after the learned potential's quench.", "known_error": "It was 4% from the measured density (root mean square) in 45 oxide glasses and dense films.", "g_per_cm3": 2.3}, "thermal_conductivity": {"method": "Calculated by the harmonic theory of Allen and Feldman, in r²SCAN+rVV10 without spin, by our plane-wave PAW DFT code. That relaxed each cell's atoms again at its volume, to 0.003 eV/Å, and found its force constants by perturbation theory, at 500 eV and Γ. They were interpolated to 4×4×4 wavevectors, with the long-ranged forces of the Born charges. A mode's diffusivity sums its couplings to the others by the heat flux, and we gave that sum's delta function a Gaussian's standard deviation of 1.5 meV, which is four spacings of the lower half of the modes. The modes have Bose–Einstein statistics, and the structure is frozen at every temperature. Anharmonicity, the long free paths of sound waves, any electrons' heat and a film's interfaces are left out.", "known_error": "It usually reads low, and it failed its check on films. For about 55 bulk oxide glasses at room temperature, it gave a median 0.8 of the measured value, and 0.65 to 1.1 for eight in ten. About a quarter of those were measured as diffusivities, which we multiplied by our own heat capacities. For 19 oxide and nitride films the median was 0.8 too, but that range was 0.5 to 1.6, and it predicted the changes between one laboratory's films no better than assuming none. In–Zn and In–Ga–Zn oxides read 0.45 to 0.75, and no oxide of Hf or Zr could be checked. Other temperatures are nearly unchecked, and the cold values can be much lower still, as Si₃N₄'s was at 100 K.", "numerical_tests": "In tests on three to fourteen oxide cells each, other k-points, a higher cutoff or HSE06 moved the value at 300 K by under 2%. Twice the atoms moved Al₂O₃'s by 2%, and SiO₂'s by −1 ± 8%. VASP's force constants, with our own sum, agreed within 3% in two cells.", "at_300_k_w_per_m_k": 0.918, "its_standard_error_over_the_cells": 0.02, "by_cell_at_300_k_w_per_m_k": {"1": 0.828, "2": 0.968, "3": 0.916, "4": 0.969, "5": 0.93, "6": 0.896}, "thermal_diffusivity_at_300_k_mm2_per_s": 0.533, "by_temperature_w_per_m_k": {"100 K": 0.448, "150 K": 0.628, "200 K": 0.755, "250 K": 0.848, "300 K": 0.918, "400 K": 1.02, "500 K": 1.08, "600 K": 1.12}}, "minimum_thermal_conductivity": {"method": "Cahill and Pohl's formula, for comparison, with the speeds of sound from Voigt's averages of VASP's r²SCAN+rVV10 elastic constants. For those a learned potential proposed how the ions follow a strain.", "known_error": "For about 75 oxides and nitrides, the value at 300 K was a median 1.0 times the measured one, and 0.7 to 1.6 for eight in ten. Such cells' Young's moduli average about a fifth under the measured ones, so the speeds are probably a tenth low.", "longitudinal_and_transverse_speeds_km_per_s": [5.92, 3.56], "at_300_k_w_per_m_k": 1.1, "at_high_temperature_w_per_m_k": 1.2}, "thermodynamics": {"method": "Our harmonic sums over the same r²SCAN+rVV10 modes of our DFT code, at constant volume.", "known_error": "They weren't checked against measurements. They leave out anharmonicity, expansion, the glass transition and the configurational entropy.", "heat_capacity_j_per_g_k": {"100 K": 0.266, "150 K": 0.42, "200 K": 0.549, "250 K": 0.658, "300 K": 0.748, "400 K": 0.886, "500 K": 0.979, "600 K": 1.04}, "vibrational_entropy_at_300_k_j_per_k_and_mole_of_atoms": 14.3, "zero_point_energy_mev_per_atom": 102.0}, "vibrations": {"method": "Our sums over the same harmonic r²SCAN+rVV10 modes and Allen–Feldman diffusivities of our DFT code, with the cells pooled. A participation ratio is 1 where all atoms share a mode's energy equally.", "known_error": "They weren't checked against measurements. In four cells of various glasses, VASP's wavenumbers agreed within about 5 cm⁻¹ (root mean square). So small a cell describes the lowest band poorly, and overstates a localised mode's participation ratio.", "columns": ["per cent of the modes", "their mean diffusivity in mm²/s", "per cent of the conductivity at 300 K", "their mean participation ratio at Γ", "per cent of the infrared intensity at Γ, by the Born charges of every cell"], "by_wavenumber_per_cm": {"0 to 100": [5.8, 0.942, 16.8, 0.47, 0.1], "100 to 200": [11.9, 0.781, 27.6, 0.51, 0.5], "200 to 300": [12.5, 0.605, 20.9, 0.48, 1.7], "300 to 400": [13.3, 0.448, 14.7, 0.48, 5.3], "400 to 500": [11.1, 0.333, 8.0, 0.45, 9.5], "500 to 600": [6.2, 0.314, 3.5, 0.38, 4.1], "600 to 700": [5.7, 0.397, 3.4, 0.36, 4.7], "700 to 800": [7.6, 0.295, 2.6, 0.29, 6.3], "800 to 900": [5.8, 0.164, 0.9, 0.2, 7.7], "900 to 1000": [2.8, 0.058, 0.1, 0.07, 8.4], "1000 to 1100": [7.8, 0.163, 0.6, 0.17, 33.0], "1100 to 1200": [7.4, 0.263, 0.7, 0.21, 15.6], "1200 to 1300": [2.2, 0.268, 0.2, 0.13, 3.0]}}, "dielectric_response": {"method": "Perturbation theory in r²SCAN+rVV10 by our DFT code, on a shifted 2×2×2 mesh, with the ions' part from the harmonic modes at Γ. One soft mode can dominate that part in a cell, so these are medians over every cell.", "known_error": "These weren't themselves checked against measurements. In 356 oxide cells both constants were a median 2% above those of a method in VASP, whose static constant erred by about 25% against measured oxides. That one was 1.6 to 1.8 times too high for five of nine films with much La or Zr, and only 0.4 to 0.6 of the four highest measured constants, those of Nb₂O₅, SrTa₂O₆, LaLuO₃ and a bismuth borate.", "electronic_dielectric_constant": 2.21, "static_dielectric_constant": 4.28, "mean_born_charges_e": {"Al": 2.63, "O": -1.62, "Si": 3.18}}, "run_times": ["r²SCAN+rVV10 relaxation, perturbation theory with a field and Allen–Feldman sums in our DFT code, 6 runs (98 to 103 atoms): 398 to 461 s each on 16 vCPUs (AMD EPYC)."]}